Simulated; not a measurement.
{"formula": "NaMn2InBr6", "space_group": "C2/c", "property": "relaxed structure and formation energy", "method": {"name": "r²SCAN+U+rVV10 (U = 1.7 eV on Mn)", "program": "dft", "known_error": "On oxides and halides with a U in our tests, it missed measured formation enthalpies by 0.03 eV per atom and volumes by 2% on average. Its competing phases and elements may have used any of our builds. Put on one zero, their energies agreed within 0.13 meV per atom in nine of ten, but about one magnetic run in fifty ended in another state."}, "notes": ["A learned potential took the relaxation's first steps, and DFT finished it. No distortion of lower symmetry was looked for, except any that an order of spins or orbitals brings, so the crystal may be unstable against one.", "The hull is built from a list of measured and predicted phases of these elements, in the same method. Most of those were relaxed by a learned potential and then loosely by DFT, which in a few left the potential's cell as it was.", "The energies of the metals with a U, and of O₂, F₂ and Cl₂, each have a shift that is fitted to measured formation enthalpies.", "A label such as Br1 counts that element's sites, in the structure's order.", "The formation energy is relative to bcc Na, Mn's fitted energy, fcc In and solid Br₂.", "Our list of phases has no other structure of this formula, so none was compared.", "Its gap is called direct or indirect in the zone of the magnetic cell, which is twice as large as the crystal's primitive cell and folds its bands.", "In our tests on five chlorides and bromides, the gap in r²SCAN with a U was up to 1.5 eV too narrow.", "r²SCAN+U+rVV10 can choose the wrong magnetic order, or give one to a crystal that really has none."], "structure": {"cell": {"a": 13.818, "b": 13.41, "c": 7.172, "beta": 97.9}, "sites": [["Na", "4e", 0, 0.224, 0.25], ["Mn", "8f", 0.1897, 0.0895, 0.7943], ["In", "4e", 0, 0.5898, 0.25], ["Br", "8f", 0.1193, 0.2341, 0.6112], ["Br", "8f", 0.1297, 0.3897, 0.1573], ["Br", "8f", 0.1348, 0.0722, 0.1199]], "relaxed_in": "r²SCAN+U+rVV10 (U = 1.7 eV on Mn)", "before_relaxation": {"source": "a calculated one from the Alexandria database", "space_group": "C2/c", "cell": {"a": 14.129, "b": 13.766, "c": 7.354, "beta": 99.61}, "sites": [["Na", "4e", 0, 0.2173, 0.25], ["Mn", "8f", 0.197, 0.0848, 0.7847], ["In", "4e", 0, 0.5987, 0.25], ["Br", "8f", 0.1205, 0.2256, 0.6137], ["Br", "8f", 0.1259, 0.3968, 0.1682], ["Br", "8f", 0.1425, 0.07, 0.1012]]}}, "values": {"formation_energy_eV_per_atom": -1.17, "energy_above_hull_meV_per_atom": 95, "band_gap_eV": 3.11, "gap_is_direct": false, "least_direct_gap_eV": 3.12, "density_g_per_cm3": 3.67, "volume_Å3_per_atom": 32.91, "magnetic_order": "antiferromagnetic", "kind_of_order_is_decided_in_this_method": true, "net_moment_μB_per_formula_unit": 0.0, "dimensions_of_bonding": 3, "is_polar": false, "nearest_neighbours_Å": {"Mn–Br": 2.47, "Na–Br": 2.88, "In–Br": 3.12}, "neighbours": {"Na": "6 Br (2 at 2.88 and 4 at 2.99 Å) [NaBr₆ octahedron, angles 83 to 94°]", "Mn": "4 Br at 2.47 to 2.57 Å [MnBr₄ tetrahedron, angles 105 to 114°]", "In": "6 Br (2 at 3.12, 2 at 3.22 and 2 at 3.34 Å) [InBr₆ octahedron, angles 73 to 103°]", "Br1": "1 Mn at 2.47 Å, 1 Na at 2.88 Å and 1 In at 3.12 Å", "Br2": "1 Mn at 2.49 Å, 1 Na at 2.99 Å and 2 In at 3.22 and 3.34 Å", "Br3": "2 Mn at 2.56 and 2.57 Å (115° apart) and 1 Na at 2.99 Å"}, "lowest_mixture_of_other_formulas": [{"formula": "MnInBr3", "space_group": "Pnma", "share_of_atoms": 0.5, "formation_energy_eV_per_atom": -1.054, "structure_is_from": "the Materials Project"}, {"formula": "MnBr2", "space_group": "P-3m1", "share_of_atoms": 0.3, "formation_energy_eV_per_atom": -1.259, "structure_is_from": "the Materials Project"}, {"formula": "NaBr", "space_group": "Fm-3m", "share_of_atoms": 0.2, "formation_energy_eV_per_atom": -1.8, "structure_is_from": "the Materials Project"}], "energy_above_that_mixture_meV_per_atom": 95}, "notes_on_the_results": {"notes": ["Through its 6 Br, Na shares edges with 3 In, and corners with 8 Mn. Through its 4 Br, Mn shares corners with 4 Na, 2 Mn (Mn–Br–Mn 115°) and 3 In. Through its 6 Br, In shares edges with 3 Na and 2 In, and corners with 6 Mn.", "Occupations of the d shells' natural orbitals, out of 1 for each spin, with U = 1.7 eV on Mn: Mn, majority 1.00 × 4, 0.99 and minority 0.08, 0.07 × 2, 0.04, 0.03."]}, "run_times": {"relaxation_and_ground_state": ["The learned potential PET-OMat, first guess at the structure, which DFT may not use (20 atoms): 7 s on 4 vCPUs (AMD EPYC).", "r²SCAN+U+rVV10 single point, 12 runs (spin-polarised): from 9 s (20 atoms, 12 k-points, light settings) to 21 s (40 atoms, 6 k-points, light settings) on 16 vCPUs (Intel Xeon), summing to 2.7 min.", "r²SCAN+U+rVV10 relaxation, 4 runs (spin-polarised): from 41 s (20 atoms, 75 k-points, 2 steps) to 72 s (40 atoms, 32 k-points, 5 steps) on 16 vCPUs (Intel Xeon), summing to 3.5 min.", "r²SCAN+U+rVV10 single point with band energies, 2 runs (40 atoms, 32 k-points, spin-polarised): 86 s (bands at 29 k-points) and 2.9 min (bands at 73 k-points) on 16 vCPUs (Intel Xeon).", "Together these used 2.8 vCPU-hours."]}}